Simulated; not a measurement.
{"formula": "BeP2", "space_group": "P2_1/c", "property": "relaxed structure and formation energy", "method": {"name": "r²SCAN", "program": "dft", "known_error": "On compounds other than oxides and halides in our tests, it missed measured formation enthalpies by 0.06 eV per atom and volumes by 1.6% on average. Its competing phases and elements may have used any of our builds. Put on one zero, their energies agreed within 0.13 meV per atom in nine of ten, but about one magnetic run in fifty ended in another state."}, "notes": ["A learned potential took the relaxation's first steps, and DFT finished it. No distortion of lower symmetry was looked for, except any that an order of spins or orbitals brings, so the crystal may be unstable against one.", "The hull is built from a list of measured and predicted phases of these elements, in the same method. Most of those were relaxed by a learned potential and then loosely by DFT, which in a few left the potential's cell as it was.", "A label such as Be1 counts that element's sites, in the structure's order.", "The formation energy is relative to hcp Be and black P (measured enthalpies usually start from red P or else from white P, which lies higher).", "The gap in r²SCAN is typically 20 to 30% too narrow, by our tests."], "structure": {"cell": {"a": 8.202, "b": 6.884, "c": 7.078, "beta": 102.45}, "sites": [["Be", "4e", 0.0906, 0.2495, 0.3974], ["Be", "4e", 0.3876, 0.5944, 0.2224], ["P", "4e", 0.057, 0.7464, 0.8894], ["P", "4e", 0.2367, 0.5129, 0.4303], ["P", "4e", 0.24, 0.5105, 0.9386], ["P", "4e", 0.3889, 0.5808, 0.7213]], "relaxed_in": "r²SCAN", "before_relaxation": {"source": "a guess, made by putting other elements into another crystal's structure, and relaxing or resizing it with learned potentials", "space_group": "P2_1/c", "cell": {"a": 8.243, "b": 6.904, "c": 7.111, "beta": 102.47}, "sites": [["Be", "4e", 0.0905, 0.2497, 0.3972], ["Be", "4e", 0.3879, 0.597, 0.2225], ["P", "4e", 0.0582, 0.7471, 0.8899], ["P", "4e", 0.237, 0.5126, 0.4303], ["P", "4e", 0.2395, 0.5108, 0.9387], ["P", "4e", 0.3881, 0.5781, 0.7213]]}}, "values": {"formation_energy_eV_per_atom": -0.397, "energy_above_hull_meV_per_atom": 0, "cohesive_energy_eV_per_atom": 3.92, "band_gap_eV": 1.23, "gap_is_direct": false, "least_direct_gap_eV": 1.27, "density_g_per_cm3": 2.42, "volume_Å3_per_atom": 16.26, "magnetic_order": "none", "dimensions_of_bonding": 3, "is_polar": false, "nearest_neighbours_Å": {"Be–P": 2.13}, "neighbours": {"Be1": "4 P (2 at 2.13, 1 at 2.15 and 1 at 2.16 Å) [BeP₄ tetrahedron, angles 106 to 113°]", "Be2": "4 P (1 at 2.16, 2 at 2.19 and 1 at 2.24 Å) [BeP₄ tetrahedron, angles 105 to 124°]", "P1": "2 Be at 2.13 Å and 2 P at 2.19 Å", "P2": "2 Be at 2.16 and 2.19 Å and 2 P at 2.19 and 2.22 Å", "P3": "2 Be at 2.15 and 2.19 Å and 2 P at 2.19 and 2.21 Å", "P4": "2 Be at 2.16 and 2.24 Å and 2 P at 2.21 and 2.22 Å"}, "shortest_distances_of_other_pairs_Å": {"Be–Be": 3.54}, "lowest_mixture_of_other_formulas": [{"formula": "Be3P2", "space_group": "P4_2/nmc", "share_of_atoms": 0.556, "formation_energy_eV_per_atom": -0.331, "structure_is_by_analogy": true}, {"formula": "P", "share_of_atoms": 0.444}], "energy_above_that_mixture_meV_per_atom": -213}, "measured": ["Measured on BeP2 (phase not stated): density 2.49 g/cm³."], "notes_on_the_results": {"notes": ["Through its 4 P, each Be shares corners with 4 Be (Be–P–Be 113 to 124°).", "Another structure of this formula, one from the Materials Project in space group C2/c, lies 4 meV per atom below the crystal, which counts as a tie, and its volume is about 3% smaller.", "The relaxed crystal is itself among the listed phases, one built by analogy with a form of ZnP₂.", "No moments survive from a start with parallel spins.", "The band gap is indirect, from a point near k = (0, 0.33, 0) to Γ. The least direct gap lies at Γ. Here k is in the reciprocal axes of the conventional cell."]}, "run_times": {"relaxation_and_ground_state": ["The learned potential PET-MAD, first guess at the structure, which DFT may not use (24 atoms): 14 s on 4 vCPUs (AMD EPYC).", "r²SCAN single point (24 atoms, 24 k-points, spin-polarised): 12 s on 4 vCPUs (AMD EPYC).", "r²SCAN single point (24 atoms, 120 k-points): 9 s on 16 vCPUs (AMD EPYC).", "r²SCAN relaxation (24 atoms, 24 k-points, 5 steps): 5 s on 16 vCPUs (AMD EPYC).", "r²SCAN single point with band energies, 2 runs (24 atoms, 24 k-points): 6 s (bands at 35 k-points) and 13 s (bands at 81 k-points) on 16 vCPUs (AMD EPYC).", "Together these used 11 vCPU-minutes."]}}